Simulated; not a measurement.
{"formula": "CrTaO4", "space_group": "C2/m", "property": "relaxed structure and formation energy", "method": {"name": "r²SCAN+U (U = 1 eV on Cr)", "program": "dft", "known_error": "On oxides and halides with a U in our tests, it missed measured formation enthalpies by 0.03 eV per atom and volumes by 1% on average. Its competing phases and elements may have used any of our builds. Put on one zero, their energies agreed within 0.13 meV per atom in nine of ten, but about one magnetic run in fifty ended in another state."}, "notes": ["A learned potential took the relaxation's first steps, and DFT finished it. No distortion of lower symmetry was looked for, except any that an order of spins or orbitals brings, so the crystal may be unstable against one.", "The values with spin–orbit coupling rest on a further run, with no atom moved and the spins started along c. All the others leave it out.", "The hull is built from a list of measured and predicted phases of these elements, in the same method. Most of those were relaxed by a learned potential and then loosely by DFT, which in a few left the potential's cell as it was.", "The energies of the metals with a U, and of O₂, F₂ and Cl₂, each have a shift that is fitted to measured formation enthalpies.", "A label such as O1 counts that element's sites, in the structure's order.", "The formation energy is relative to Cr's fitted energy, bcc Ta and O₂'s fitted energy.", "Its gap is called direct or indirect in the zone of the magnetic cell, which is twice as large as the crystal's primitive cell and folds its bands.", "In our tests on oxides, the gap in r²SCAN with a U missed measured ones by 0.5 eV on average, and was about as often too wide as too narrow.", "r²SCAN+U can choose the wrong magnetic order, or give one to a crystal that really has none."], "structure": {"cell": {"a": 12.336, "b": 3.877, "c": 6.581, "beta": 107.75}, "sites": [["Cr", "4i", 0.2034, 0, 0.3179], ["Ta", "4i", 0.1053, 0, 0.7269], ["O", "4i", 0.0552, 0, 0.3656], ["O", "4i", 0.1423, 0, 0.0137], ["O", "4i", 0.2602, 0, 0.6445], ["O", "4i", 0.364, 0, 0.301]], "relaxed_in": "r²SCAN+U (U = 1 eV on Cr)", "before_relaxation": {"source": "a calculated one from the Alexandria database", "space_group": "C2/m", "cell": {"a": 12.527, "b": 3.92, "c": 6.677, "beta": 107.76}, "sites": [["Cr", "4i", 0.2028, 0, 0.3167], ["Ta", "4i", 0.105, 0, 0.7259], ["O", "4i", 0.0545, 0, 0.3657], ["O", "4i", 0.1413, 0, 0.0109], ["O", "4i", 0.259, 0, 0.6441], ["O", "4i", 0.364, 0, 0.3002]]}}, "values": {"formation_energy_eV_per_atom": -2.858, "energy_above_hull_meV_per_atom": 16, "band_gap_eV": 2.61, "gap_is_direct": true, "least_direct_gap_eV": 2.61, "density_g_per_cm3": 6.58, "volume_Å3_per_atom": 12.49, "magnetic_order": "antiferromagnetic", "kind_of_order_is_decided_in_this_method": true, "net_moment_μB_per_formula_unit": 0.0, "formation_energy_with_spin_orbit_eV_per_atom": -2.855, "band_gap_with_spin_orbit_eV": 2.61, "dimensions_of_bonding": 3, "is_polar": false, "nearest_neighbours_Å": {"Ta–O": 1.8, "Cr–O": 1.91}, "neighbours": {"Cr": "6 O at 1.91 to 2.05 Å [CrO₆ octahedron, angles 80 to 100°]", "Ta": "6 O at 1.80 to 2.27 Å [TaO₆ octahedron, uneven bonds, angles 73 to 108°]", "O1": "2 Ta at 1.89 and 2.27 Å and 1 Cr at 1.95 Å", "O2": "1 Ta at 1.80 Å and 1 Cr at 1.91 Å (Ta–O–Cr 172°)", "O3": "3 Cr (2 at 1.99 and 1 at 2.05 Å) and 1 Ta at 2.14 Å", "O4": "2 Ta at 1.99 Å and 1 Cr at 2.02 Å"}, "shortest_distances_of_other_pairs_Å": {"Cr–Cr": 3.02, "Cr–Ta": 3.14, "Ta–Ta": 3.31}, "lowest_mixture_of_other_formulas": [{"formula": "Ta2O5", "space_group": "C2/c", "share_of_atoms": 0.583, "formation_energy_eV_per_atom": -3.196, "structure_is_by_analogy": true}, {"formula": "Cr2O3", "space_group": "R-3c", "share_of_atoms": 0.417, "formation_energy_eV_per_atom": -2.375, "structure_is_from": "the Materials Project"}], "energy_above_that_mixture_meV_per_atom": -4}, "measured": ["Measured on CrTaO4 (alloy, P42/mnm): band gap 2.82 eV (UV-vis diffuse reflectance)."], "notes_on_the_results": {"notes": ["Through its 6 O, Cr shares edges with 2 Cr and 3 Ta, and corners with 2 Cr (Cr–O–Cr 154°) and 2 Ta. Through its 6 O, Ta shares edges with 3 Cr and 1 Ta, and corners with 2 Cr and 2 Ta (Ta–O–Ta 153°).", "The crystal lies 16 meV per atom above another structure of this formula, one from the Materials Project in space group I4_1md. That structure has a formation energy of −2.875 eV per atom and 10.9 Å³ per atom, and is listed with 12 atoms in its primitive cell. On its own mesh of k-points, that structure's gap is 2.4 eV in r²SCAN+U (a full calculation may find another magnetic order, and a gap that differs by about 1 eV).", "Occupations of the d shells' natural orbitals, out of 1 for each spin, with U = 1 eV on Cr: Cr, majority 0.98 × 2, 0.97, 0.30 × 2 and minority 0.23, 0.22, 0.09 × 2, 0.08."]}, "run_times": {"relaxation_and_ground_state": ["The learned potential PET-OMat, first guess at the structure, which DFT may not use (12 atoms): 14 s on 4 vCPUs (AMD EPYC).", "r²SCAN+U single point, 7 runs (12 atoms): from 7 s (72 k-points, light settings) to 12 s (72 k-points, spin-polarised, light settings) on 4 vCPUs (AMD EPYC), summing to 69 s.", "r²SCAN+U single point, 14 runs (spin-polarised): from 7 s (24 atoms, 36 k-points, light settings) to 15 s (24 atoms, 144 k-points) on 16 vCPUs (AMD EPYC), summing to 2.2 min.", "r²SCAN+U relaxation, 2 runs (12 atoms, 72 k-points, spin-polarised, 6 steps): 10 to 12 s each on 16 vCPUs (AMD EPYC).", "r²SCAN+U single point with band energies, 3 runs (24 atoms, spin-polarised): from 8 s (25 k-points, bands at 11 k-points) to 34 s (144 k-points, bands at 98 k-points) on 16 vCPUs (AMD EPYC), summing to 62 s.", "r²SCAN+U+SOC single point with band energies (24 atoms, 25 k-points, bands at 11 k-points): 20 s on 16 vCPUs (AMD EPYC).", "Together these used 69 vCPU-minutes."]}}